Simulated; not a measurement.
{"title": "Electromigration: the electrons' wind on dissolved Al as it jumps into a vacancy of Nb", "method": "Plane-wave PAW DFT, at 570 eV with a Fermi–Dirac smearing of 0.1 eV and no spin–orbit coupling, in a cell of 64 sites at the cold lattice. r²SCAN relaxed this named jump's ends, from shaken starts, and its path, by a nudged elastic band of five images, and searched its start and top for lower electronic states. Other routes through the crystal weren't searched here. On a spline through that band, and with no further relaxation, 11 images (half of them by symmetry) gave self-consistent Hamiltonians on 5×5×5 k-points, which the program projected on s, p and d orbitals on 2×2×2. The highest energy is that of a parabola through the top three. The wind is from our own script, and not from that program. It sets each Hamiltonian into the infinite crystal, solves for the scattered waves at the Fermi level (broadened by 0.06 eV) to all orders, fills them as a current would with one relaxation time for all, and sums their work on the atom and its yielding neighbours. Between images it interpolates the Hamiltonians by a cubic, and takes more points of that wherever the force peaks. PBEsol, RPBE and LAK take the same path, scaled to each one's own volume of the crystal, and start from the same spin state. This is a jump in the bulk, whereas atoms in a thin line mostly move along its boundaries and faces. LAK's energies aren't given.", "our tests": "From cells of 64 sites to ones of 108 or 125, r²SCAN's K changed by 1 to 11% for the own atoms of Al, Cu and Mo, by 9 µΩ·cm (over half of a value near zero) for Rh's, and by 40% for Ni in NiAl. From about 100 sites to twice as many, it changed by 7% for that jump and by 4% for one of Al in CuAl2. Twice as many images changed it by 2% or less for Mn in Cu and Nb in Al3Nb, by 3 and 12 µΩ·cm (17% and nearly all, of values near zero) for Ir in IrAl and Rh in RhSi, and by 6 to 48% for Co in Cu, Rh, Ir, W and Co2Si, whose electronic state seems to switch on the way. A band of 11 images changed it by at most 5% in five crooked jumps, and twice the broadening raised Mo's by 11%. On unrelaxed jumps in PBEsol, a rough second route through the program's own linear response gave the force at the top within about 15% in Cu and Al and 35% in Mo. The single relaxation time is untested, and matters most where electrons and holes nearly cancel.", "lab check": "This method missed its lab check. Against 14 firmly measured effective charges times resistivities, nearly all in noble or simple metals, the main method had the wrong sign in 1 (sodium, whose cold cell distorted), and erred by a factor of 1.7 on average, with a wrong sign counted as tenfold. Against 14 less certain ones it had the wrong sign in 4, and the factor was 3.3. In transition metals its sign was wrong in 3 of 4. Most measurements include the direct force, and laboratories differ severalfold. We found none for Ru, Mo, Rh, Ir, W or a compound.", "host": {"formula": "Nb", "structure": "bcc", "space group": "Im-3m (229)", "a, b and c in r²SCAN, Å": [3.304, 3.304, 3.304]}, "jump": {"sites": "from the Nb site to another", "length, Å": 2.86, "in units of a, b and c": [0.5, 0.5, 0.5]}, "result": {"about": "K is the current's work over the whole jump, divided by the jump's length, the charge e and the current density. It's negative where the atom is pushed along the electrons' flow, towards the anode, and K over the metal's resistivity is the wind's part of this jump's effective charge Z*. The field's direct force isn't in it. An element's measured Z* combines all the jumps that carry it through the crystal, and a solute's also has the flow of vacancies around it.", "the wind's coefficient K, in µΩ·cm, for a current along the jump": {"r²SCAN": 62, "PBEsol": 63, "RPBE": 65, "LAK": 63}, "K with the Fermi level 0.05 eV lower and higher, in r²SCAN": [59, 66], "direction": "As calculated, with the current along the jump, the wind pushes it against the electrons' flow in each method, and their range is 5% of their mean. K's real sign may be the opposite, since this method often had the wrong sign against the few, uncertain measurements in transition metals.", "the size of its mean force at 10 MA/cm², in r²SCAN, eV/µm": 0.062, "the highest energy over the start, with no current, eV": {"r²SCAN": 0.91, "PBEsol": 0.78, "RPBE": 0.73}, "rates": {"about": "The common logarithm of (kT/h) exp(−E/kT), per second, for this jump once the vacancy is there, with the highest energy as E. The prefactor is assumed, so it may be a power of ten or two off. In our tests, larger cells changed such barriers by up to 7%, or by up to about 2.5 powers of ten at 105 °C.", "105 °C": {"r²SCAN": 0.8, "PBEsol": 2.5, "RPBE": 3.2}, "400 °C": {"r²SCAN": 6.3, "PBEsol": 7.3, "RPBE": 7.7}}}, "along the path, in r²SCAN": {"the atom's progress along the jump at each image, Å": [0.03, 0.28, 0.54, 0.83, 1.13, 1.43, 1.73, 2.03, 2.33, 2.59, 2.84], "energy at each image, eV": [0.0, 0.1, 0.34, 0.61, 0.83, 0.91, 0.83, 0.61, 0.34, 0.1, 0.0], "K in each stretch between images, µΩ·cm": [135, 114, 70, 22, -8, -8, 22, 70, 114, 139], "its nearest atoms in r²SCAN, Å": {"at the start": ["3 Nb at 2.86", "3 Nb at 2.89", "1 Nb at 2.94", "3 Nb at 3.14", "3 Nb at 3.29"], "at the top": ["5 Nb at 2.79", "1 Nb at 2.80"]}, "the whole defect's resistivity, µΩ·cm per at.%": {"by our script, with Ziman's formula, along the jump": {"at the start": 9.1, "at the middle image": 8.33}, "at the start, as a mean over directions": {"by that formula": 9.33, "by the program's own solver, in r²SCAN": 9.23}}}, "series": ["The electrons' wind on dissolved Al in conductors for wiring", "The electrons' wind on atoms that jump 2.86 Å into a vacancy of Nb"], "structures, in r²SCAN": {"crystal": {"primitive vectors, Å": [[-1.6522, 1.6522, 1.6522], [1.6522, -1.6522, 1.6522], [1.6522, 1.6522, -1.6522]], "atoms, Å": ["Nb 0 0 0"], "supercell, in primitive vectors": [[4, 0, 0], [0, 4, 0], [0, 0, 4]]}, "the jump's two sites, Å": [[0.0, 0.0, 0.0], [1.6522, 1.6522, 1.6522]], "the atom and its nearest at the start, from its first site": ["Al 0.015 0.016 0.016", "Nb -1.646 -1.644 1.653", "Nb -1.648 1.649 -1.65", "Nb 1.651 -1.644 -1.648", "Nb 1.647 1.648 -1.727", "Nb 1.649 -1.724 1.652", "Nb -1.728 1.648 1.651", "Nb -1.681 -1.681 -1.68", "Nb 3.147 0.105 0.109", "Nb 0.101 3.149 0.104", "Nb 0.1 0.101 3.154", "Nb -3.271 -0.014 -0.016", "Nb -0.012 -3.272 -0.013", "Nb -0.015 -0.015 -3.276", "Nb 3.259 3.259 0.028", "Nb 0.028 3.26 3.26", "Nb 3.262 0.025 3.263"], "the atom and its nearest at the top, from its first site": ["Al 0.826 0.826 0.826", "Nb 1.644 -1.715 1.643", "Nb 0.008 3.367 0.009", "Nb 3.37 0.01 0.012", "Nb -1.718 1.642 1.64", "Nb 1.643 1.641 -1.72", "Nb 0.009 0.011 3.372", "Nb 0.047 3.207 3.207", "Nb 1.605 -1.555 -1.555", "Nb -1.556 1.603 -1.556", "Nb 3.208 0.049 3.208", "Nb 3.209 3.209 0.048", "Nb -1.557 -1.557 1.604", "Nb 3.239 3.238 3.232", "Nb -1.587 -1.586 -1.58", "Nb 1.629 4.983 1.63", "Nb 0.024 -3.331 0.022", "Nb -3.332 0.022 0.021", "Nb 4.984 1.63 1.631", "Nb 0.019 0.02 -3.332", "Nb 1.634 1.632 4.984"]}, "run_times": ["r²SCAN relaxation of the perfect crystal (1 atoms): 4 s on 8 vCPUs (AMD EPYC).", "r²SCAN relaxations and nudged elastic band in the DFT code (63 atoms): 4,466 s on 16 vCPUs (Intel Xeon 6975P-C).", "r²SCAN single points along a jump, with their models in local orbitals, in the DFT code (63 atoms): 1,069 s on 16 vCPUs (Intel Xeon).", "PBEsol stresses of the perfect crystal, for its volume, in the DFT code (1 atoms): 7 s on 8 vCPUs (AMD EPYC).", "PBEsol single points along a jump, with their models in local orbitals, in the DFT code (63 atoms): 637 s on 16 vCPUs (AMD EPYC).", "RPBE stresses of the perfect crystal, for its volume, in the DFT code (1 atoms): 7 s on 8 vCPUs (AMD EPYC).", "RPBE single points along a jump, with their models in local orbitals, in the DFT code (63 atoms): 2,276 s on 16 vCPUs (Intel Xeon Platinum 8259CL).", "LAK stresses of the perfect crystal, for its volume, in the DFT code (1 atoms): 10 s on 8 vCPUs (AMD EPYC).", "LAK single points along a jump, with their models in local orbitals, in the DFT code (63 atoms): 1,434 s on 16 vCPUs (Intel Xeon Platinum 8488C).", "r²SCAN residual resistivity in the DFT code (63 atoms): 399 s on 16 vCPUs (Intel Xeon)."]}